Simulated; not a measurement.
{"molecule": "Ru(PhEt)(C4H6)", "what": "How (butadiene)(ethylbenzene)ruthenium ionises, takes up an electron and breaks into ions, in the gas", "formula": "C12H16Ru", "ligands": {"PhEt": "ethylbenzene", "C4H6": "butadiene"}, "about": "Each species is calculated as one molecule in vacuum, in its lowest form found. Molecules are chosen to fill series, and some have never been made.", "series": ["The ions of Ru(C4H6)L (L neutral), in the gas", "The ions of Ru(PhEt)L (L neutral), in the gas", "Ions by the loss of L from Ru(C4H6)L (L neutral), in the gas", "Ions by the loss of PhEt from Ru(PhEt)L (L neutral), in the gas", "Ions by the loss of C4H6 from Ru(C4H6)L (L neutral), in the gas", "Ions by the loss of L from Ru(PhEt)L (L neutral), in the gas"], "method": {"program": "PySCF 2.15.1, with density fitting. Our own code converges most of its orbitals, by direct minimisation, moves the atoms, and does some of its sums in a faster order.", "structures": "Relaxed in ωB97X-D3(BJ) and def2-TZVP (def2-SVP on C and H past 12 atoms), with core potentials beyond Kr, and with diffuse s and p functions for an anion. Differences of its forces gave the harmonic vibrations. Hirshfeld's charges and spins rest on spherical, spin-restricted Hartree–Fock atoms in their ground configurations, with fractional fillings.", "search": "A neutral's shapes, conformers and spins were searched with the learned potential OrbMol-v2, and then with DFT. Each ion was relaxed in its likely spins, first in def2-SVP, from the neutral's structure, from forms that the potential proposed and, with up to 8 atoms, from stretched and bent ones. It's the lowest form that any start reached, even if its bonds changed. Other isomers weren't searched for, and may lie lower. For Ru(PhEt)(C4H6)⁻, a low form with other bonds that the search had passed over was then tried in ωB97M-V. Whatever its spin, such a further form is given only if, with the shared terms, it's over 0.05 eV below the first in ωB97M-V, and below it in another functional too.", "energies": "Differences of single points on those structures, with all electrons and scalar relativity (X2C), in x2c-TZVPPall with diffuse s, p and d functions (on H, x2c-TZVPall with a diffuse s). Each electronic state is the lowest found in ωB97X-D3(BJ), and the other methods start from it. Open shells are unrestricted, and so is a singlet where that was found to lower it. The main method is ωB97M-V, whose VV10 term is added after convergence, and B2GP-PLYP is a double hybrid. Each species has the spin that is lowest in ωB97M-V, unless all three other functionals put another lower. PBE0, and r²SCAN more so, tend to spread a hole or an extra electron too widely, which makes such ions too stable. An anion counts only if it holds its electron, in ωB97M-V and at its own structure, since the energy of one that doesn't depends on the basis.", "shared_terms": "Every method's value includes the same spin–orbit shift, from two-component X2C with Boettger's screening, in a split-valence basis, with 30% exact and 70% non-collinear Slater exchange, whose spin part is scaled where a transition metal's spin would otherwise change. In tests that scaling itself lowered a state by up to 0.14 eV (2% of an ionisation energy), and which states had it isn't recorded. The shift can also miss much of a degenerate level's lowering, which matters most in small radicals of heavy metals. Adiabatic values and thresholds are for 0 K, with the same unscaled zero-point energies. Vertical ones have none. An affinity is positive where the anion lies below the neutral.", "neutrals_whose_search_was_refined_in_PBE0-D3(BJ)_in_dft": ["Ru(PhEt)(C4H6)", "Ru(C4H6)", "PhEt", "Ru(PhEt)", "1,3-C4H6"]}, "checks_against_measurements": ["On 24 measured vertical ionisation energies of transition metals' compounds (d⁰ and d¹⁰ halides and oxides, metallocenes and two carbonyls), ωB97M-V is off by a mean of 0.22 eV (2.3%), which passes the limit of 5% that was set beforehand, as do its trends. It had no case like this one, so this counts as unchecked.", "On 23 measured adiabatic ionisation energies of transition metals' compounds (small oxides, carbonyls, Cp compounds and three monofluorides), ωB97M-V is off by a mean of 0.22 eV (2.9%), which passes the limit of 5% that was set beforehand, as do its trends. It had no case like this one, so this counts as unchecked.", "On 36 measured adiabatic electron affinities of transition metals' compounds (mostly oxides and carbonyls, with only two halides), ωB97M-V is off by a mean of 0.20 eV (9.8%), which passes the limit of 12% that was set beforehand, as do its trends. It had no case like this one, so this counts as unchecked.", "On 14 measured vertical detachment energies (two thirds of them of metal halides' closed-shell anions), ωB97M-V is off by a mean of 0.13 eV (2.7%), but that is too few to judge. It gave no value for 1 more. Its mean signed error is -2.0%, and its largest is 0.22 eV. Its differences between related molecules are 17% off, and 5 of the 5 that are clearly not zero have the right sign. The other methods' mean errors are PBE0-D3(BJ) 11.1% on 14, r²SCAN-D4 15.0% on 14, B2GP-PLYP-D3(BJ) 5.4% on 14, CCSD(T) 1.2% on 14.", "On 16 measured thresholds of dissociative ionisation (of halomethanes, three hydrides and three carbonyls), ωB97M-V is off by a mean of 0.25 eV (2.1%), which passes the limit of 3% that was set beforehand, as do its trends. It had no case like this one, so this counts as unchecked.", "Vertical affinities and the other thresholds have no check of their own."], "check_of_the_search": "120 of these molecules, of up to 25 atoms, were drawn at random and calculated again from other starts, with twice the search. Of 63 main-group ones, 59 kept their ionisation energies and adiabatic affinity within 0.05 eV (about 0.5% of an ionisation energy), and in 1 a value changed by over 0.2 eV or only one search found the ion. Of 57 with a transition metal, 54 kept their ionisation energies and adiabatic affinity within 0.05 eV (about 0.5% of an ionisation energy), and in none a value changed by over 0.2 eV or only one search found the ion.", "check_in_a_second_code": "Psi4 1.11 repeated ωB97M-V's single points for 56 small molecules drawn at random, from its own first guess and with no search for the electronic state. Of 99 adiabatic ionisation energies and affinities, 88 agree within 0.02 eV (about 0.2% of an ionisation energy, or 1% of an affinity), and 9 differ by over 0.1 eV. In 8 of those Psi4's total energies are the higher, as they would be if it stopped in a higher state. The median difference is 0.3 meV. ", "ionisation": {"vertical_ionisation_energy": {"eV": {"ωB97M-V": 6.74, "PBE0-D3(BJ)": 6.72, "r²SCAN-D4": 6.76, "B2GP-PLYP-D3(BJ)": 7.07}, "agreement": "They agree on its sign, and span 0.35 eV (5% of ωB97M-V's).", "of_which_eV": {"spin–orbit": -0.01}}, "adiabatic_ionisation_energy": {"eV": {"ωB97M-V": 6.14, "PBE0-D3(BJ)": 6.16, "r²SCAN-D4": 6.19, "B2GP-PLYP-D3(BJ)": 6.48}, "agreement": "They agree on its sign, and span 0.34 eV (6% of ωB97M-V's).", "of_which_eV": {"zero-point": 0.01, "spin–orbit": 0.0}}, "the_ion's_relaxation_from_the_neutral's_structure_in_ωB97M-V_eV": -0.61, "the_orbital_that_is_emptied_in_ωB97M-V": {"percent_on": {"Ru 4d": 52, "C 2p": 41, "H 1s": 4}, "rms_radius_Å": 1.8, "without_that_electron_it_is_a": "doublet"}}, "attachment": {"adiabatic_electron_affinity": {"eV": {"ωB97M-V": -0.64, "PBE0-D3(BJ)": -0.54, "r²SCAN-D4": -0.41, "B2GP-PLYP-D3(BJ)": -0.72}, "agreement": "They agree on its sign, and span 0.31 eV (48% of ωB97M-V's).", "of_which_eV": {"zero-point": 0.17, "spin–orbit": 0.0}}, "anion's_vertical_detachment_energy": {"eV": {"ωB97M-V": 0.22, "PBE0-D3(BJ)": 0.29, "r²SCAN-D4": 0.32, "B2GP-PLYP-D3(BJ)": 0.08}, "agreement": "They agree on its sign, and span 0.24 eV (109% of ωB97M-V's).", "of_which_eV": {"spin–orbit": 0.0}}, "the_extra_electron's_orbital_in_the_relaxed_anion_in_ωB97M-V": {"percent_on": {"C 2p": 75, "Ru 4d": 14, "beyond the free atoms' filled and partly filled shells": 6}, "rms_radius_Å": 2.3, "without_that_electron_it_is_a": "singlet"}, "notes": ["At the neutral's structure, Ru(PhEt)(C4H6)⁻ isn't bound in these calculations, so no vertical affinity is given.", "In ωB97M-V the anion lies above the neutral and a free electron, so it's at best metastable."]}, "breaking": {"a_threshold_is": "The least energy that an electron has to bring, for two parts at rest in their lowest forms. An ion can appear later than that, since no barrier or rate of breaking is calculated, and attachment happens only at the molecule's resonances, which aren't calculated either. A negative threshold means that the step gives out energy. To break a bond into neutrals or an ion pair, an electron usually has to excite the molecule first, which can take several eV more than the energy given. Only the breaks that are listed were calculated, and another, such as one within a ligand or the loss of H2 or HX, may need less.", "breaks": [{"parts": [{"species": "Ru(C4H6)", "name": "(butadiene)ruthenium", "spins": {"Ru(C4H6)": "singlet", "Ru(C4H6)⁺": "doublet", "Ru(C4H6)⁻": "doublet"}, "in_ωB97M-V_eV": {"adiabatic ionisation energy": 6.31, "adiabatic electron affinity": 0.24}}, {"species": "PhEt", "name": "ethylbenzene", "spins": {"PhEt": "singlet", "PhEt⁺": "doublet"}, "in_ωB97M-V_eV": {"adiabatic ionisation energy": 8.57}, "notes": ["No form of PhEt⁻ was found that holds its electron and lies less than 1 eV above PhEt, in ωB97X-D3(BJ) and without zero-point energy."]}], "thresholds": [{"bond dissociation energy at 0 K": "Ru(PhEt)(C4H6) → Ru(C4H6) + PhEt", "eV": {"ωB97M-V": 3.07, "PBE0-D3(BJ)": 3.08, "r²SCAN-D4": 3.18, "B2GP-PLYP-D3(BJ)": 3.56}, "agreement": "They agree on its sign, and span 0.49 eV (16% of ωB97M-V's).", "of_which_eV": {"zero-point": -0.1, "spin–orbit": -0.01}}, {"dissociative ionisation": "e⁻ + Ru(PhEt)(C4H6) → Ru(C4H6)⁺ + PhEt + 2 e⁻", "eV": {"ωB97M-V": 9.38, "PBE0-D3(BJ)": 9.38, "r²SCAN-D4": 9.48, "B2GP-PLYP-D3(BJ)": 9.99}, "agreement": "They agree on its sign, and span 0.61 eV (7% of ωB97M-V's).", "of_which_eV": {"zero-point": -0.06, "spin–orbit": -0.01}, "dissociation_energy_of_Ru(PhEt)(C4H6)⁺_into_these_in_ωB97M-V_eV": 3.24}, {"dissociative ionisation": "e⁻ + Ru(PhEt)(C4H6) → Ru(C4H6) + PhEt⁺ + 2 e⁻", "eV": {"ωB97M-V": 11.64, "PBE0-D3(BJ)": 11.59, "r²SCAN-D4": 11.61, "B2GP-PLYP-D3(BJ)": 12.23}, "agreement": "They agree on its sign, and span 0.64 eV (5% of ωB97M-V's).", "of_which_eV": {"zero-point": -0.16, "spin–orbit": -0.01}, "dissociation_energy_of_Ru(PhEt)(C4H6)⁺_into_these_in_ωB97M-V_eV": 5.5}, {"dissociative attachment": "e⁻ + Ru(PhEt)(C4H6) → Ru(C4H6)⁻ + PhEt", "eV": {"ωB97M-V": 2.83, "PBE0-D3(BJ)": 2.7, "r²SCAN-D4": 2.71, "B2GP-PLYP-D3(BJ)": 3.21}, "agreement": "They agree on its sign, and span 0.51 eV (18% of ωB97M-V's).", "of_which_eV": {"zero-point": -0.13, "spin–orbit": -0.01}, "dissociation_energy_of_Ru(PhEt)(C4H6)⁻_into_these_in_ωB97M-V_eV": 2.2}, {"ion pair": "e⁻ + Ru(PhEt)(C4H6) → Ru(C4H6)⁻ + PhEt⁺ + e⁻", "eV": {"ωB97M-V": 11.4, "PBE0-D3(BJ)": 11.2, "r²SCAN-D4": 11.14, "B2GP-PLYP-D3(BJ)": 11.88}, "agreement": "They agree on its sign, and span 0.74 eV (6% of ωB97M-V's).", "of_which_eV": {"zero-point": -0.19, "spin–orbit": -0.01}}]}, {"parts": [{"species": "Ru(PhEt)", "name": "(ethylbenzene)ruthenium", "spins": {"Ru(PhEt)": "triplet", "Ru(PhEt)⁺": "doublet", "Ru(PhEt)⁻": "quartet"}, "in_ωB97M-V_eV": {"adiabatic ionisation energy": 5.96, "adiabatic electron affinity": 0.27}}, {"species": "1,3-C4H6", "name": "1,3-butadiene", "spins": {"1,3-C4H6": "singlet", "1,3-C4H6⁺": "doublet"}, "in_ωB97M-V_eV": {"adiabatic ionisation energy": 8.76}, "notes": ["No form of 1,3-C4H6⁻ was found that holds its electron and lies less than 1 eV above 1,3-C4H6, in ωB97X-D3(BJ) and without zero-point energy."]}], "thresholds": [{"bond dissociation energy at 0 K": "Ru(PhEt)(C4H6) → Ru(PhEt) + 1,3-C4H6", "eV": {"ωB97M-V": 3.44, "PBE0-D3(BJ)": 3.55, "r²SCAN-D4": 3.69, "B2GP-PLYP-D3(BJ)": 3.96}, "agreement": "They agree on its sign, and span 0.52 eV (15% of ωB97M-V's).", "of_which_eV": {"zero-point": -0.11, "spin–orbit": 0.0}}, {"dissociative ionisation": "e⁻ + Ru(PhEt)(C4H6) → Ru(PhEt)⁺ + 1,3-C4H6 + 2 e⁻", "eV": {"ωB97M-V": 9.4, "PBE0-D3(BJ)": 9.61, "r²SCAN-D4": 9.8, "B2GP-PLYP-D3(BJ)": 10.13}, "agreement": "They agree on its sign, and span 0.73 eV (8% of ωB97M-V's).", "of_which_eV": {"zero-point": -0.06, "spin–orbit": -0.02}, "dissociation_energy_of_Ru(PhEt)(C4H6)⁺_into_these_in_ωB97M-V_eV": 3.26}, {"dissociative ionisation": "e⁻ + Ru(PhEt)(C4H6) → Ru(PhEt) + 1,3-C4H6⁺ + 2 e⁻", "eV": {"ωB97M-V": 12.2, "PBE0-D3(BJ)": 12.23, "r²SCAN-D4": 12.31, "B2GP-PLYP-D3(BJ)": 12.77}, "agreement": "They agree on its sign, and span 0.57 eV (5% of ωB97M-V's).", "of_which_eV": {"zero-point": -0.13, "spin–orbit": 0.0}, "dissociation_energy_of_Ru(PhEt)(C4H6)⁺_into_these_in_ωB97M-V_eV": 6.06}, {"dissociative attachment": "e⁻ + Ru(PhEt)(C4H6) → Ru(PhEt)⁻ + 1,3-C4H6", "eV": {"ωB97M-V": 3.17, "PBE0-D3(BJ)": 3.09, "r²SCAN-D4": 3.03, "B2GP-PLYP-D3(BJ)": 3.47}, "agreement": "They agree on its sign, and span 0.44 eV (14% of ωB97M-V's).", "of_which_eV": {"zero-point": -0.16, "spin–orbit": 0.0}, "dissociation_energy_of_Ru(PhEt)(C4H6)⁻_into_these_in_ωB97M-V_eV": 2.53}, {"ion pair": "e⁻ + Ru(PhEt)(C4H6) → Ru(PhEt)⁻ + 1,3-C4H6⁺ + e⁻", "eV": {"ωB97M-V": 11.92, "PBE0-D3(BJ)": 11.78, "r²SCAN-D4": 11.65, "B2GP-PLYP-D3(BJ)": 12.28}, "agreement": "They agree on its sign, and span 0.63 eV (5% of ωB97M-V's).", "of_which_eV": {"zero-point": -0.18, "spin–orbit": 0.0}}]}], "notes": ["In ωB97M-V the lowest dissociative ionisation here is e⁻ + Ru(PhEt)(C4H6) → Ru(C4H6)⁺ + PhEt + 2 e⁻, at 9.38 eV. It's the lowest in the other methods too.", "In ωB97M-V the lowest dissociative attachment here is e⁻ + Ru(PhEt)(C4H6) → Ru(C4H6)⁻ + PhEt, at 2.83 eV. It's the lowest in the other methods too."]}, "structures": [{"species": "Ru(PhEt)(C4H6)", "spin": "singlet", "in_ωB97X-D3(BJ)": {"parts": [{"part": "Ru", "count": 1, "Hirshfeld_charge_e": 0.32}, {"part": "PhEt", "count": 1, "distances_Å": {"Ru–C": [2.186, 2.188, 2.197, 2.199, 2.208, 2.228]}, "Hirshfeld_charge_e": -0.01}, {"part": "C4H6", "count": 1, "distances_Å": {"Ru–C": [2.114, 2.118, 2.132, 2.142]}, "Hirshfeld_charge_e": -0.32}], "angles_degrees": {"C4H6–Ru–PhEt": [174]}, "zero_point_energy_eV": 6.799, "atoms_Å": "Ru 0.000 0.000 0.000; C -0.225 3.846 0.542; C -1.487 3.005 0.367; C -1.308 1.728 -0.426; C -2.114 0.594 -0.112; C -1.936 -0.645 -0.789; C -0.994 -0.743 -1.850; C -0.178 0.374 -2.146; C -0.332 1.614 -1.454; H 0.586 3.237 0.969; H 0.128 4.265 -0.412; H -0.420 4.693 1.218; H -2.273 3.603 -0.128; H -1.887 2.732 1.357; H -2.826 0.661 0.714; H -2.532 -1.514 -0.501; H -0.839 -1.690 -2.369; H 0.617 0.275 -2.887; H 0.321 2.451 -1.695; C 2.048 -0.626 0.049; C 1.228 -1.520 0.818; C 0.445 -0.922 1.849; C 0.580 0.503 1.989; H 2.687 0.101 0.562; H 2.497 -1.035 -0.864; H 1.083 -2.573 0.556; H -0.303 -1.511 2.389; H -0.152 1.004 2.634; H 1.581 0.946 2.043"}}, {"species": "Ru(PhEt)(C4H6)⁺", "spin": "doublet", "⟨S²⟩_in_ωB97M-V": 0.76, "starts_relaxed": {"by the learned potential": 34, "by DFT": 3}, "in_ωB97X-D3(BJ)": {"parts": [{"part": "Ru", "count": 1, "Hirshfeld_charge_e": 0.42, "Hirshfeld_spin": 0.68}, {"part": "PhEt", "count": 1, "distances_Å": {"Ru–C": [2.228, 2.24, 2.243, 2.263, 2.279, 2.289]}, "Hirshfeld_charge_e": 0.45, "Hirshfeld_spin": 0.11}, {"part": "C4H6", "count": 1, "distances_Å": {"Ru–C": [2.149, 2.151, 2.152, 2.154]}, "Hirshfeld_charge_e": 0.13, "Hirshfeld_spin": 0.21}], "angles_degrees": {"C4H6–Ru–PhEt": [162]}, "zero_point_energy_eV": 6.809, "atoms_Å": "Ru 0.000 0.000 0.000; C -0.480 -0.679 -4.654; C -1.000 -0.663 -3.211; C 0.052 -0.158 -2.256; C 1.003 -1.060 -1.683; C 2.035 -0.593 -0.835; C 2.057 0.765 -0.445; C 1.110 1.674 -1.000; C 0.149 1.219 -1.932; H -1.258 -1.051 -5.336; H -0.192 0.330 -4.985; H 0.400 -1.333 -4.753; H -1.303 -1.676 -2.906; H -1.893 -0.023 -3.136; H 0.933 -2.125 -1.917; H 2.748 -1.299 -0.403; H 2.797 1.118 0.276; H 1.122 2.722 -0.695; H -0.580 1.921 -2.345; C -1.598 -1.349 0.495; C -2.091 -0.025 0.508; C -1.427 0.987 1.276; C -0.273 0.670 2.026; H -1.212 -1.818 1.408; H -2.014 -2.049 -0.235; H -2.845 0.295 -0.218; H -1.707 2.030 1.101; H 0.310 1.491 2.452; H -0.195 -0.278 2.572"}}, {"species": "Ru(PhEt)(C4H6)⁻", "spin": "doublet", "⟨S²⟩_in_ωB97M-V": 0.76, "starts_relaxed": {"by the learned potential": 30, "by DFT": 3}, "in_ωB97X-D3(BJ)": {"parts": [{"part": "Ru", "count": 1, "Hirshfeld_charge_e": 0.34, "Hirshfeld_spin": 0.16}, {"part": "PhEt", "count": 1, "distances_Å": {"Ru–C": [2.16, 2.179, 2.187, 2.235, 2.261, 2.622]}, "Hirshfeld_charge_e": -0.68, "Hirshfeld_spin": 0.78}, {"part": "C4H6", "count": 1, "distances_Å": {"Ru–C": [2.098, 2.1, 2.152, 2.155]}, "Hirshfeld_charge_e": -0.66, "Hirshfeld_spin": 0.07}], "angles_degrees": {"C4H6–Ru–PhEt": [175]}, "zero_point_energy_eV": 6.631, "atoms_Å": "Ru 0.000 0.000 0.000; C -2.479 3.901 -0.274; C -1.476 2.918 0.341; C -1.285 1.684 -0.510; C -2.103 0.529 -0.283; C -1.793 -0.680 -0.994; C -0.778 -0.661 -1.988; C -0.280 0.599 -2.538; C -0.282 1.649 -1.521; H -2.146 4.221 -1.275; H -3.469 3.429 -0.394; H -2.604 4.802 0.351; H -1.811 2.618 1.348; H -0.498 3.408 0.475; H -2.867 0.541 0.500; H -2.306 -1.611 -0.734; H -0.520 -1.606 -2.479; H 0.582 0.549 -3.210; H 0.345 2.539 -1.647; C 1.923 -0.971 0.049; C 0.980 -1.585 0.964; C 0.383 -0.721 1.935; C 0.787 0.667 1.889; H 2.733 -0.348 0.454; H 2.242 -1.584 -0.805; H 0.639 -2.624 0.869; H -0.415 -1.094 2.589; H 0.204 1.366 2.506; H 1.857 0.916 1.858"}}], "run_times": ["ωB97X-D3(BJ) relaxations of a neutral species, with its vibrations, and its single points in four functionals and with spin–orbit coupling, and its ions at that structure, its Hartree–Fock orbitals and its dipole in small fields, in PySCF (29 atoms): 2,314 s on 16 vCPUs (AMD EPYC).", "search over the ions' shapes, conformers and spins, with the learned potential OrbMol-v2, 5 runs (10 to 29 atoms): 44 to 258 s each on 4 vCPUs (AMD EPYC, Intel Xeon).", "ωB97X-D3(BJ) relaxations of a cation, with its vibrations, and its single points in four functionals and with spin–orbit coupling, in PySCF (29 atoms): 3,490 s on 16 vCPUs (Intel Xeon).", "ωB97X-D3(BJ) relaxations of an anion, with its vibrations, and its single points in four functionals and with spin–orbit coupling, in PySCF (29 atoms): 3,808 s on 16 vCPUs (Intel Xeon).", "ωB97X-D3(BJ) relaxations of an anion, with a single point in ωB97M-V, in PySCF (29 atoms): 161 s on 16 vCPUs (AMD EPYC).", "ωB97X-D3(BJ) relaxations of a neutral species, with its vibrations, and its single points in four functionals and with spin–orbit coupling, and its ions at that structure, its Hartree–Fock orbitals and its dipole in small fields, in PySCF, 3 runs (11 to 19 atoms): 505 to 2,633 s each on 8 vCPUs (AMD EPYC, Intel Xeon).", "ωB97X-D3(BJ) relaxations of a cation, with its vibrations, and its single points in four functionals and with spin–orbit coupling, in PySCF, 3 runs (11 to 19 atoms): 621 to 2,177 s each on 8 vCPUs (AMD EPYC).", "ωB97X-D3(BJ) relaxations of an anion, with its vibrations, and its single points in four functionals and with spin–orbit coupling, in PySCF, 2 runs (11 to 19 atoms): 1,250 to 3,130 s each on 8 vCPUs (AMD EPYC).", "ωB97X-D3(BJ) relaxations of an anion, in PySCF (18 atoms): 108 s on 8 vCPUs (AMD EPYC).", "ωB97X-D3(BJ) relaxations of a neutral species, with its vibrations, and its single points in four functionals and with spin–orbit coupling, and its ions at that structure, its Hartree–Fock orbitals and its dipole in small fields, in PySCF (10 atoms): 207 s on 4 vCPUs (AMD EPYC).", "ωB97X-D3(BJ) relaxations of a cation, with its vibrations, and its single points in four functionals and with spin–orbit coupling, in PySCF (10 atoms): 285 s on 4 vCPUs (AMD EPYC).", "ωB97X-D3(BJ) relaxations of an anion, in PySCF (10 atoms): 63 s on 4 vCPUs (AMD EPYC)."]}